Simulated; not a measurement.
{"formula": "PbSnS3", "space_group": "Pnma", "property": "surface energy and band edges", "of": {"face": "(0 0 1)", "termination": "S, with Pb at 0.57 Å beneath it as cut"}, "method": {"name": "r²SCAN+rVV10 on a slab, with HSE06 for the band edges that are marked so", "program": "dft", "known_error": "In our tests on ten faces, ionisation energies were on average 0.4 eV off in HSE06 and 0.8 in r²SCAN, and up to 1.1 and 1.7 too low (MgO), and seven faces' affinities 0.3 and 0.4 eV off on average, and up to 0.9 and 1.2; the surface energy is untested."}, "notes": ["The cut breaks 6.0 Pb–S (3.13 Å) bonds per nm², for the two new faces together.", "The slab is bare and stoichiometric. A learned potential (PET-OMat) chose its cut and starting positions, from which r²SCAN+rVV10 relaxed it, with its middle held. A reconstruction may have been missed."], "caution": "The crystal's structure or ground state is in some doubt; see the notes after the results.", "values": {"surface_energy_J_per_m2": 0.31, "ionisation_energy_eV": 5.62, "electron_affinity_eV": 4.42, "ionisation_energy_hse06_eV": 5.81, "electron_affinity_hse06_eV": 4.21, "gap_at_face_eV": 1.2, "tensile_surface_stress_averaged_over_directions_N_per_m": 0.0, "outer_atoms_move_out_from_slab_middle_A": {"S": 0.02}}, "structure": {"cell": {"a": 8.783, "b": 3.811, "c": 14.06}, "sites": [["Pb", "4c", -0.0054, 0.25, 0.1729], ["Sn", "4c", 0.1683, 0.25, 0.552], ["S", "4c", 0.0181, 0.25, 0.3947], ["S", "4c", 0.1598, 0.25, 0.9928], ["S", "4c", 0.2852, 0.25, 0.7132]], "relaxed_in": "r²SCAN+rVV10", "starting_structure": "a calculated one from the Materials Project", "slab": {"atoms": 40, "thickness_A": 28.1, "surface_cell": {"a": 3.81, "b": 8.78, "gamma": 90.0}}}, "ground_state": {"method": "r²SCAN+rVV10", "program": "dft", "energy_above_hull_meV_per_atom": 0, "magnetic_order": "none"}, "notes_on_the_results": {"notes": ["The values leave out spin–orbit coupling, which takes the crystal's gap from 1.20 to 1.16 eV, and can move both band edges.", "The remaining notes are on the crystal's structure and ground state.", "Learned potentials relaxed some other structures of this formula and put them higher, and DFT didn't calculate them, so one may still be lower.", "Spin–orbit coupling narrows the gap in r²SCAN+rVV10 little, if at all. In our tests on such compounds of Pb, Bi or Po, that gap was typically 20 to 30% narrower than HSE06's, which may itself be too wide."]}, "run_times": {"this_property": ["The learned potential PET-OMat, first guess at the structure, which DFT may not use (20 atoms): 10 s on 4 vCPUs (AMD EPYC).", "The learned potential PET-OMat, screening and relaxations of candidate slabs, 3 runs (at most 128 atoms): from 53 s (1 face) to 5.5 min (14 faces) on 16 vCPUs, summing to 7.4 min.", "r²SCAN+rVV10 relaxation in a fixed cell, 8 runs (cell with vacuum): from 20 s (20 atoms, 10 k-points, 6 steps) to 2.3 min (60 atoms, 12 k-points, 6 steps) on 16 vCPUs, summing to 6.3 min.", "r²SCAN+rVV10 single point, 5 runs: from 12 s (20 atoms, 36 k-points) to 47 s (40 atoms, 4 k-points, cell with vacuum) on 4 vCPUs (Intel Xeon), summing to 2.0 min.", "r²SCAN+rVV10 single point, 10 runs: from 9 s (40 atoms, 4 k-points, cell with vacuum) to 70 s (60 atoms, 12 k-points, cell with vacuum) on 16 vCPUs, summing to 5.8 min.", "r²SCAN+rVV10 single point with band energies, 4 runs (cell with vacuum): from 50 s (60 atoms, 12 k-points, bands at 21 k-points) to 4.7 min (60 atoms, 16 k-points, bands at 21 k-points) on 16 vCPUs (Intel Xeon), summing to 9.1 min.", "r²SCAN+rVV10 single point with band energies, 2 runs (20 atoms, bands at 1 k-point): 11 s (32 k-points) and 12 s (24 k-points) on 4 vCPUs (Intel Xeon).", "HSE06 single point with band energies (20 atoms, 32 k-points, bands at 5 k-points): 30 s on 32 vCPUs (Intel Xeon).", "HSE06 single point, 4 runs (cell with vacuum): from 35 s (20 atoms, 8 k-points) to 2.1 min (40 atoms, 4 k-points) on 16 vCPUs (Intel Xeon), summing to 5.6 min.", "Together these used 9.6 vCPU-hours.", "These runs were for 4 cuts of its faces together."]}}